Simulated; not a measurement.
{"formula": "GdMo5O8", "space_group": "P2_1/c", "property": "band gap", "method": {"name": "HSE06, without phonons or spin–orbit coupling", "program": "our DFT code", "known_error": "In our one test on a magnet of a 4d or 5d metal HSE06's gap was about 2 eV wider than the measured one, and in 44 magnetic insulators of 3d metals it missed by 0.7 eV on average."}, "notes": ["HSE06 with spin–orbit coupling isn't set up here for magnets.", "An atomic sphere holds only a third to three quarters of a 4d or 5d ion's spin.", "Coordinates of k are in the reciprocal axes of the conventional cell.", "The remaining notes are on the crystal's structure and ground state.", "In r²SCAN+U, our DFT code puts Mo₂O₃, of which our lists have no measured sample, 0.2 eV per Mo below a mixture of Mo and MoO₂, with the metal at its fitted energy. VASP, whose U acts on other orbitals, puts it 0.1 eV above. So the energy of a reaction in which trivalent Mo changes its valence is unsure by a few tenths of an eV per Mo, which can bear on the energy above the hull.", "The gap in r²SCAN+U may be too narrow, but a U on Mo or W can also open a gap in a crystal that is really a metal.", "r²SCAN+U can choose the wrong magnetic order, or give one to a crystal that really has none."], "caution": "Some of these results are doubtful; see the notes after them.", "structure": {"cell": {"a": 8.182, "b": 8.972, "c": 10.298, "beta": 109.91}, "sites": [["Gd", "4e", 0.204, 0.0171, 0.4631], ["Mo", "4e", 0.1175, 0.6386, 0.4842], ["Mo", "4e", 0.1077, 0.1256, 0.8147], ["Mo", "4e", 0.2961, 0.6368, 0.2802], ["Mo", "4e", 0.3014, 0.1199, 0.1252], ["Mo", "4e", 0.5073, 0.6397, 0.5813], ["O", "4e", 0.095, 0.5043, 0.1415], ["O", "4e", 0.1178, 0.7166, 0.8286], ["O", "4e", 0.0978, 0.2545, 0.4863], ["O", "4e", 0.0858, 0.0006, 0.1444], ["O", "4e", 0.3122, 0.7127, 0.0934], ["O", "4e", 0.2934, 0.2116, 0.3114], ["O", "4e", 0.4842, 0.0044, 0.7577], ["O", "4e", 0.5131, 0.741, 0.9067]], "relaxed_in": "r²SCAN+U (U = 2.7 eV on Mo)", "starting_structure": "a calculated one from the Open Quantum Materials Database"}, "values": {"band_gap_eV": 1.5, "gap_type": "direct", "valence_top_at": "Γ", "conduction_bottom_at": "Γ", "least_direct_gap_eV": 1.5, "band_gap_with_spin_orbit_eV": null, "sizes_of_the_largest_moments_within_atomic_spheres_μB": {"Gd": 6.88, "Mo": 1.25}}, "ground_state": {"method": "r²SCAN+U", "program": "our DFT code", "energy_above_hull_meV_per_atom": 200, "band_gap_eV": 1.6, "magnetic_order": "antiferromagnetic"}, "notes_on_the_results": {"notes": ["The conduction bands are as low at the zone-boundary point k = (0.5, 0, 0), to within 0.01 eV.", "HSE06 can hold up moments and open a false gap in a compound of a 4d or 5d metal that is really a metal, as many ruthenates and molybdates are.", "The remaining notes are on the crystal's structure and ground state.", "The crystal's relaxation moved far from the starting structure.", "The lowest calculated mixture of competing phases rests on the fitted energy of Mo, with which that metal's compounds are usually off by 0.1 eV for each of its atoms, and seldom by over 0.3. Alloys and other metal-rich compounds of Mo are left out in r²SCAN+U, and one of them might lower the mixture.", "A U works against bonds between atoms of Mo or W, and favours moments in their place. In this crystal, atoms of Mo or W have moments, and their polyhedra share edges or faces. Not all such neighbours really bond. But if these do, their moments, their couplings and the gap may be false, and a form with shorter bonds may be more stable. An oxide may also seem much more stable than it is: of 36 with such moments, the U lowered the energy above the hull in 28, and by over 100 meV per atom in 11."]}, "run_times": {"this_property": ["Our DFT code, HSE06 single point with band energies, 2 runs (56 atoms, 6 k-points, bands at 8 k-points, spin-polarised): 2.3 to 2.9 min each on 32 vCPUs (AMD EPYC).", "Our DFT code, PBEsol+U single point, 2 runs (56 atoms, 4 k-points, spin-polarised): 24 to 49 s each on 4 vCPUs.", "Our DFT code, PBEsol+U search for the lowest filling of the orbitals (56 atoms, 4 k-points, spin-polarised, light settings): 9.7 min on 4 vCPUs (Intel Xeon 6975P-C).", "Together these used 3.5 vCPU-hours."]}}